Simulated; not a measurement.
{"formula": "Cu2InAlTe4", "space_group": "I-42m", "property": "point defect", "of": {"defect": "Cu vacancy"}, "method": {"name": "r²SCAN+rVV10 supercell at one k-point, searched from several starting structures in PBEsol, corrected for its size, and set against HSE06's band edges", "program": "VASP 6.6.1, with our DFT code for the band edges and the permittivity, and pydefect 0.10.1 for the correction"}, "notes": ["Charges from +1 to −1 were calculated, in a supercell of 48 atoms whose images lie 11.4 Å apart. There, at one mean-value k-point, away from Γ, VASP relaxed six defect structures with PBEsol, and then, with r²SCAN+rVV10, the best at each charge that the defect held. A relaxation stops, often at its first step in the second functional, once it is predicted to gain under 4 meV more in the first or 8 meV in the second, and that gain is counted. One that runs out of steps may have up to 50 meV left. The size correction (after Kumagai and Oba) uses a static permittivity of 11.5 to 12.0 by axis.", "The remaining notes are on the crystal's structure and ground state.", "r²SCAN+rVV10 puts Cu's and Ag's filled d levels too high, so such a compound's gap is typically 0.6 to 1.1 eV too narrow, and can close.", "With spin–orbit coupling a gap in r²SCAN+rVV10 is usually too narrow, so it needn't be nearer the real one than the gap without."], "values": {"host_band_gap_eV": 1.19, "stable_charges": [0, -1], "transition_levels": [{"charges": "0/-1", "above_valence_band_eV": 0.05, "below_conduction_band_eV": 1.15, "kind": "shallow acceptor"}], "formation_energy_with_fermi_level_at_valence_band_top_eV": {"0": 0.45, "-1": 0.5}, "formation_energy_with_fermi_level_in_mid_gap_eV": -0.1, "growth_for_these_energies": {"favours_the_defect": "most", "chemical_potentials_from_elements_at_0_K_eV": {"Cu": -0.25}, "in_equilibrium_with": ["solid CuAlTe₂ from the Materials Project", "solid CuInTe₂ from the Materials Project", "solid Al₂Te₅ from the Materials Project", "solid CuIn₅Te₈ from the Materials Project"]}, "opposite_growth": {"chemical_potentials_from_elements_at_0_K_eV": {"Cu": 0.0}, "in_equilibrium_with": ["elemental Cu"], "adds_to_formation_energy_eV": 0.25}}, "structure": {"cell": {"a": 6.1, "c": 12.197}, "sites": [["Cu", "4d", 0, 0.5, 0.25], ["In", "2a", 0, 0, 0], ["Al", "2b", 0, 0, 0.5], ["Te", "8i", 0.2372, 0.2372, 0.3638]], "relaxed_in": "r²SCAN+rVV10", "starting_structure": "a calculated one from the Alexandria database"}, "ground_state": {"method": "r²SCAN+rVV10", "program": "our DFT code", "energy_above_hull_meV_per_atom": 3, "magnetic_order": "none"}, "notes_on_the_results": {"notes": ["Aligned by the mean electrostatic potential, HSE06's valence-band top lies 0.45 eV below r²SCAN+rVV10's, and its conduction-band bottom 0.09 eV above r²SCAN+rVV10's, whose gap is 0.65 eV with the supercell's settings. These values leave out spin–orbit coupling, which narrows the ground state's gap by 0.16 eV. Unless it is said below, a deep level stays put while those edges move, so its depth changes by that edge's shift.", "The level (0/−1) is shallow: no deeper state of its hole was found by a search that began in PBEsol, and a hydrogen-like model with a calculated band mass of 0.48 free-electron masses binds it by roughly 0.046 eV.", "At a charge of −1, its 4 nearest Te (at first 2.57 Å away) move about 0.1 Å inwards.", "These energies put the crystal 3 meV per atom above its competing phases of other formulas, which is within the functional's error, so it is taken as level with them, which narrows the chemical potentials' range or fixes them.", "With the Fermi level less than 0.69 eV below the conduction-band bottom its energy is below zero, so it would form until it had pushed the Fermi level back."], "on_the_method": {"known_error": "This sort of defect wasn't checked systematically, but donors' levels deeper than 0.1 eV were 0.4 eV from measured ones on average, and anion vacancies' 0.6 eV; formation energies were 0.5 eV off for Schottky and Frenkel pairs, nearly all in halides, and a like calculation of neutral oxygen vacancies was 0.8 eV off."}}, "run_times": {"this_property": ["Our DFT code, r²SCAN single point, 2 runs (8 atoms): 9 s (75 k-points) and 13 s (200 k-points) on 4 vCPUs (AMD EPYC).", "Our DFT code, r²SCAN single point with band energies, 3 runs (8 atoms): from 9 s (5×5×5 k-mesh, bands at 7 k-points) to 28 s (5×5×5 k-mesh, bands at 70 k-points) on 4 vCPUs, summing to 46 s.", "Our DFT code, HSE06 single point with band energies (8 atoms, 75 k-points, bands at 2 k-points): 67 s on 16 vCPUs (AMD EPYC).", "Our DFT code, r²SCAN DFPT Γ-point phonons, permittivity and Born charges with their ground state (8 atoms, 200 k-points, further k-points of its own for the field's response): 75 s on 16 vCPUs (AMD EPYC).", "pydefect, finite-size charge corrections, 5 runs: 3 to 4 s each on 4 vCPUs (AMD EPYC), summing to 17 s.", "Its runs, timed or not, include those on the perfect crystal, and any on an element, but not those behind its hull of competing phases."]}}